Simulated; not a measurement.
{"formula": "CsCdVCl6", "space_group": "C2", "property": "band gap", "method": {"name": "HSE06, without phonons or spin–orbit coupling", "program": "dft", "known_error": "In our tests on 44 magnetic insulators of 3d metals, HSE06 missed the measured gap, mostly an edge of absorption, by 0.7 eV on average, and was usually too wide."}, "notes": ["Whether the gap is direct is judged in the zone of the magnetic cell, which is twice as large as the crystal's primitive cell and folds its bands.", "Excitations within a partly filled d shell can absorb light far below this gap.", "The remaining notes are on the crystal's structure and ground state.", "The crystal's structure is within 0.1 Å of space group P312.", "r²SCAN+U+rVV10 can choose the wrong magnetic order, or give one to a crystal that really has none.", "With a U, an order of the d orbitals can distort a crystal far more than it really does."], "caution": "The crystal's structure or ground state is in some doubt; see the notes after the results.", "values": {"band_gap_eV": 3.06, "gap_type": "direct", "least_direct_gap_eV": 3.06, "sizes_of_the_largest_moments_within_atomic_spheres_μB": {"V": 1.75}}, "structure": {"cell": {"a": 6.522, "b": 11.346, "c": 7.663, "beta": 90.17}, "sites": [["Cs", "2a", 0, 0, 0], ["Cd", "2b", 0, 0.3334, 0.5], ["V", "2b", 0, 0.6668, 0.5], ["Cl", "4c", 0.1238, 0.5121, 0.6876], ["Cl", "4c", 0.1635, 0.8075, 0.6851], ["Cl", "4c", 0.2003, 0.176, 0.682]], "relaxed_in": "r²SCAN+U+rVV10 (U = 1 eV on V)", "starting_structure": "a calculated one from the Alexandria database"}, "ground_state": {"method": "r²SCAN+U+rVV10", "program": "dft", "energy_above_hull_meV_per_atom": 46, "band_gap_eV": 1.62, "magnetic_order": "antiferromagnetic"}, "notes_on_the_results": {"notes": ["The remaining notes are on the crystal's structure and ground state.", "The crystal's relaxation began in space group P312 with 9 atoms in the primitive cell, and didn't keep that symmetry."]}, "run_times": {"this_property": ["HSE06 single point with band energies (18 atoms, 12 k-points, bands at 3 k-points, spin-polarised): 77 s on 16 vCPUs (Intel Xeon)."]}}